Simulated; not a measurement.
{"formula": "CeGdS3", "space_group": "Pnma", "property": "refractive index and optical absorption", "method": {"name": "r²SCAN by independent particles, moved to HSE06's gap, without excitons, local fields, phonons or spin–orbit coupling", "program": "dft", "known_error": "We have no test on magnets, and in our tests on 54 other crystals with direct gaps over 1.2 eV, it missed the refractive index measured below the gap by 3% on average."}, "notes": ["Spin–orbit coupling, which is left out, splits a partly filled f shell, and may change the gap and this spectrum markedly.", "The onsets share the error of HSE06's gap. We have no test on such magnets, and in our tests on 44 magnetic insulators of 3d metals HSE06 missed the measured gap by 0.7 eV on average.", "The remaining notes are on the crystal's structure and ground state.", "r²SCAN leaves the 4f electron of trivalent Ce at the Fermi level, which can make an insulator a metal. A partly filled 4f shell has several states in r²SCAN, and a calculation can end in one that is up to 0.1 eV per atom above the lowest.", "Beside the open 4f shell of trivalent Ce, Eu or Yb, the gap in r²SCAN usually opens at the 4f levels, and was 4 to 8 times too narrow in our tests on five oxides.", "r²SCAN can choose the wrong magnetic order, or give one to a crystal that really has none."], "caution": "Some of these results are doubtful; see the notes after them.", "structure": {"cell": {"a": 7.455, "b": 4.034, "c": 15.486}, "sites": [["Ce", "4c", 0.1423, 0.25, 0.202], ["Gd", "4c", 0.2676, 0.25, 0.9564], ["S", "4c", 0.012, 0.25, 0.3945], ["S", "4c", 0.1498, 0.25, 0.7829], ["S", "4c", 0.3734, 0.25, 0.5636]], "relaxed_in": "r²SCAN", "starting_structure": "a guess, made by putting other elements into another crystal's structure, and relaxing or resizing it with learned potentials"}, "values": {"refractive_index_at_long_wavelengths": 2.61, "electronic_permittivity": 6.79, "refractive_index_at_589_nm": 2.64, "refractive_index_at_589_nm_by_polarisation": {"along a": 2.7, "along b": 2.56, "along c": 2.68}, "birefringence_at_long_wavelengths": 0.113, "birefringence_at_589_nm": 0.136, "abbe_number": null, "onset_of_direct_absorption_at_1_per_μm_eV": 1.68, "onset_above_band_gap_eV": 0.13, "onset_of_direct_absorption_at_10_per_μm_eV": 3.58, "direct_absorption_at_589_nm_per_μm": 6.8, "efficiency_of_an_ideal_solar_cell_0.5_μm_thick_by_direct_absorption_percent": 27.0}, "ground_state": {"method": "r²SCAN", "program": "dft", "energy_above_hull_meV_per_atom": 0, "magnetic_order": "ferrimagnetic", "kind_of_order_is_decided_in_this_method": false}, "notes_on_the_results": {"notes": ["Every transition is moved up by 1.26 eV, which makes the least direct gap 1.55 eV, as in HSE06. That is also its band gap.", "The transition across r²SCAN's least direct gap, at Γ, is forbidden or nearly so: its Kane energy 2|p|²/m is under 0.01 eV. The first transition at that point whose mean Kane energy is 1 eV or more lies 1.89 eV higher.", "Some polarisation reaches 1 per μm at 1.60 eV, and at 1.71 eV all of them do, a spread of 0.10 eV. By axis, it is first reached at 1.71 eV along a, 1.68 eV along b and 1.60 eV along c.", "Up to 9 eV, the mean ε₂, smoothed by 0.1 eV, has peaks of 2.0 at 1.9 eV and 10 at 7.2 eV.", "Light of 589 nm lies above the direct gap, so the index there is the real part of a complex one, which we haven't tested and which can change fast with the wavelength. The mean index doesn't rise from 656 nm to 486, where it is 2.73 and 2.67, so it has no Abbe number.", "Sunlight (AM1.5G) offers 27.3 mA/cm² above the band gap of 1.55 eV, of which a film 500 nm thick on a mirror, with no reflection at its front, absorbs 23.5. With only the radiative loss of a perfect absorber with that gap, a film's efficiency would be 27.0%. That is as uncertain as the absorption near the edge.", "The shift exceeds the gap that it corrects, so the strength of the absorption near the edge is uncertain. Where that absorption is strong, the index is uncertain too, even at long wavelengths. In a magnet one shift for all transitions is crude, and those within an ion's own shell, which colour many such crystals, are missing. Its magnetic order, with its orbitals, has less symmetry than the given structure, and so adds to any difference between polarisations. Domains, or warmth, would average that part out. r²SCAN misplaces the f levels of Ce and Gd, so the transitions from or to them are unreliable.", "The order of its spins splits polarisations that the given structure makes alike, so the spread of the onsets is unsure, and the birefringence may owe something to that order.", "The remaining notes are on the crystal's structure and ground state.", "Learned potentials relaxed some other structures of this formula and put them higher, and DFT didn't calculate them, so one may still be lower.", "The magnetic order is undecided, since the lowest states are too close to rank with confidence.", "A distortion to a lower symmetry shifts atoms by up to 0.02 Å, which is averaged out in the structure that is given."]}, "run_times": {"this_property": ["HSE06 single point with band energies, with its SCF unconverged, 2 runs (20 atoms, 20 k-points, bands at 6 k-points, spin-polarised): 4.3 to 10 min each on 16 vCPUs (Intel Xeon).", "PBEsol+U single point, with its SCF unconverged, 2 runs (20 atoms, 6 k-points, spin-polarised): 17 to 25 min each on 4 vCPUs (Intel Xeon).", "PBEsol+U single point, 2 runs (20 atoms, 6 k-points, spin-polarised): 61 s to 17 min each on 4 vCPUs (Intel Xeon).", "PBEsol+U search for the lowest filling of the orbitals (20 atoms, 6 k-points, spin-polarised, light settings): 2.4 min on 4 vCPUs (Intel Xeon).", "HSE06 single point with band energies (20 atoms, 20 k-points, bands at 6 k-points, spin-polarised): 65 min on 16 vCPUs (Intel Xeon).", "r²SCAN single point with independent-particle optics, with its SCF unconverged, 4 runs (20 atoms, 84 k-points, spin-polarised): from 12 min to 26 min (both of those: 183 empty bands) on 16 vCPUs (Intel Xeon), summing to 76 min.", "r²SCAN single point with independent-particle optics, 2 runs (20 atoms, 84 k-points, spin-polarised): 12 min (1 k-point for the optics, 121 empty bands) and 36 min (183 empty bands, k·p interpolation between the k-points) on 32 vCPUs (Intel Xeon).", "Together these used 71 vCPU-hours."]}}